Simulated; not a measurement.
{"formula": "Ca2MnTaO6", "space_group": "P2_1/m", "property": "surface energy and band edges", "of": {"face": "(1 2 -1)", "termination": "half a plane of O, with half a plane of O at 0.36 Å and 2 O at 0.51 Å beneath it as cut"}, "method": {"name": "r²SCAN+U (U = 1.7 eV on Mn) on a slab", "program": "dft", "known_error": "Magnets with a gap are untested, and on ten faces of other crystals ionisation energies were on average 0.8 eV too low in r²SCAN and 0.4 eV off in HSE06, and up to 1.7 and 1.1 too low. No slab in those tests had a U."}, "notes": ["The slab was started in the crystal's magnetic order, and no other was tried at the face.", "The band edges are the crystal's own, and leave out the face's states in the gap.", "The moments are sizes, for each element's outermost atoms, however deep those lie. Each is within a sphere whose radius is about 0.4 of its atom's shortest bond, so a change in that bond at the face changes the value by that alone.", "The cut isn't flat, but goes round some atoms.", "The cut breaks 16.5 Ca–O (2.36 to 2.75 Å), 7.1 Mn–O (1.98 to 2.25 Å) and 2.4 Ta–O (1.98 Å) bonds per nm², for the two new faces together.", "In the slab's middle, the orbitals that have a U started from the crystal's own filling. Near its faces they went on from a thinner slab's, which had started from that too. The free atoms were slightly shaken. The outer ions' other fillings weren't searched, and one may lie lower.", "The slab is bare and stoichiometric. A learned potential (PET-OMat) chose its cut and starting positions, from which r²SCAN+U relaxed it, with its middle held. A reconstruction may have been missed.", "The values leave out spin–orbit coupling.", "The remaining notes are on the crystal's structure and ground state.", "A real form can lie above another if it is made at high pressure or temperature. DFT can also misrank two forms, as r²SCAN puts rutile above anatase, and hcp Co above bcc.", "In our tests on oxides, the gap in r²SCAN with a U missed measured ones by 0.5 eV on average, and was about as often too wide as too narrow.", "r²SCAN+U can choose the wrong magnetic order, or give one to a crystal that really has none."], "caution": "Some of these results are doubtful; see the notes after them.", "values": {"surface_energy_J_per_m2": 1.09, "ionisation_energy_eV": 6.03, "electron_affinity_eV": 4.98, "gap_at_face_eV": 0.85, "filled_surface_states_above_valence_top_eV": 0.19, "tensile_surface_stress_averaged_over_directions_N_per_m": 1.1, "outer_atoms_move_out_from_slab_middle_A": {"O": -0.18}, "moment_within_spheres_of_topmost_atoms_μB": {"Mn": 3.13}, "their_moment_within_spheres_in_the_crystal_μB": {"Mn": 3.39}}, "structure": {"cell": {"a": 5.46, "b": 7.622, "c": 5.68, "beta": 94.12}, "sites": [["Ca", "2e", 0.0058, 0.25, 0.4323], ["Ca", "2e", 0.4818, 0.25, 0.9527], ["Mn", "2a", 0, 0, 0], ["Ta", "2d", 0.5, 0, 0.5], ["O", "2e", 0.5976, 0.25, 0.5288], ["O", "2e", 0.9078, 0.25, 0.0242], ["O", "4f", 0.2193, 0.0476, 0.6855], ["O", "4f", 0.296, 0.0481, 0.2025]], "relaxed_in": "r²SCAN+U (U = 1.7 eV on Mn)", "starting_structure": "a calculated one from the Materials Project", "slab": {"atoms": 240, "thickness_A": 16.7, "surface_cell": {"a": 13.32, "b": 13.68, "gamma": 111.6}}}, "ground_state": {"method": "r²SCAN+U", "program": "dft", "energy_above_hull_meV_per_atom": 13, "magnetic_order": "antiferromagnetic"}, "notes_on_the_results": {"notes": ["Relaxing moves O atoms by up to 1.6 Å, so the values are of a face that has rearranged, and may no longer end as it was cut.", "A calculation of the band edges in HSE06 failed.", "The remaining notes are on the crystal's structure and ground state.", "The crystal lies 13 meV per atom above another structure of this formula, one built by analogy with a form of Ca₂CrTaO₆, in space group P-1."]}, "run_times": {"this_property": ["The learned potential PET-OMat, first guess at the structure, which DFT may not use (40 atoms): 17 s on 4 vCPUs (Intel Xeon).", "The learned potential PET-OMat, screening and relaxations of candidate slabs, 4 runs: from 77 s (at most 96 atoms, 1 face) to 14 min (at most 200 atoms, 10 faces) on 16 vCPUs, summing to 23 min.", "r²SCAN+U relaxation in a fixed cell, 9 runs (spin-polarised): from 93 s (40 atoms, 36 k-points, 6 steps) to 17 min (240 atoms, 4 k-points, cell with vacuum, 7 steps) on 16 vCPUs, summing to 51 min.", "r²SCAN+U single point, 16 runs (spin-polarised): from 20 s (40 atoms, 36 k-points) to 7.4 min (120 atoms, 18 k-points, cell with vacuum) on 16 vCPUs, summing to 45 min.", "r²SCAN+U single point, 2 runs (spin-polarised, cell with vacuum): 11 min (80 atoms, 80 k-points) and 11 min (240 atoms, 9 k-points) on 32 vCPUs (AMD EPYC).", "r²SCAN+U single point with band energies (240 atoms, 9 k-points, bands at 14 k-points, spin-polarised, cell with vacuum): 23 min on 32 vCPUs (AMD EPYC).", "r²SCAN+U single point with band energies, 2 runs (spin-polarised): 17 s (40 atoms, 16 k-points, bands at 1 k-point) and 14 min (120 atoms, 18 k-points, bands at 22 k-points, cell with vacuum) on 16 vCPUs (AMD EPYC).", "HSE06 single point with band energies (40 atoms, 16 k-points, bands at 4 k-points, spin-polarised): 96 s on 16 vCPUs (AMD EPYC).", "HSE06 single point, out of memory (160 atoms, 4 k-points, spin-polarised, cell with vacuum): 1.9 min on 16 vCPUs (AMD EPYC).", "HSE06 single point (80 atoms, 6 k-points, spin-polarised, cell with vacuum): 77 min on 32 vCPUs (AMD EPYC).", "Together these used 102 vCPU-hours.", "These runs were for 4 cuts of its faces together."]}}